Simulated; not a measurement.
{"formula": "CdZn2Te3", "space_group": "Cc", "property": "point defect", "of": {"defect": "N on Te's site", "site": ["Te", "4a", 0.1092, 0.4183, 0.3699]}, "method": {"name": "r²SCAN+rVV10 supercell at one k-point, searched from several starting structures in PBEsol, corrected for its size, and set against HSE06's band edges", "program": "VASP 6.6.1, with our DFT code for the band edges and the permittivity, and pydefect 0.10.1 for the correction", "known_error": "Twenty-four acceptors' levels were 0.26 eV from measured ones on average, and mostly too deep; formation energies were 0.5 eV off for Schottky and Frenkel pairs, nearly all in halides, and a like calculation of neutral oxygen vacancies was 0.8 eV off."}, "notes": ["N₂ is taken as no richer than at 1000 K and 1 bar, and all else is at 0 K.", "Only the nearest neighbours are listed, so longer bonds may be left out.", "The remaining notes are on the crystal's structure and ground state.", "The gap in r²SCAN+rVV10 is typically 20 to 30% too narrow, by our tests.", "With spin–orbit coupling a gap in r²SCAN+rVV10 is usually too narrow, so it needn't be nearer the real one than the gap without."], "caution": "Some of these results are doubtful; see the notes after them.", "values": {"host_band_gap_eV": 2.01, "stable_charges": [0, -1], "transition_levels": [{"charges": "0/-1", "above_valence_band_eV": 0.06, "below_conduction_band_eV": 1.96, "kind": "shallow acceptor"}], "formation_energy_with_fermi_level_at_valence_band_top_eV": {"0": 2.95, "-1": 3.01}, "formation_energy_with_fermi_level_in_mid_gap_eV": 2.0, "growth_for_these_energies": {"favours_the_defect": "most", "chemical_potentials_from_elements_at_0_K_eV": {"N": -1.03, "Te": -1.03}, "in_equilibrium_with": ["the phases into which the crystal would decompose, in its place", "elemental Cd", "N₂ gas at 1000 K and 1 bar", "solid CdTe from the Materials Project"]}}, "structure": {"cell": {"a": 7.614, "b": 13.23, "c": 7.596, "beta": 109.18}, "sites": [["Cd", "4a", 0, 0.086, 0], ["Zn", "4a", 0.0006, 0.4169, 0.0019], ["Zn", "4a", 0.0008, 0.2542, 0.5026], ["Te", "4a", 0.1092, 0.4183, 0.3699], ["Te", "4a", 0.133, 0.2598, 0.8716], ["Te", "4a", 0.1357, 0.0927, 0.3904]], "relaxed_in": "r²SCAN+rVV10", "starting_structure": "a calculated one from the Alexandria database"}, "ground_state": {"method": "r²SCAN+rVV10", "program": "our DFT code", "energy_above_hull_meV_per_atom": 5, "magnetic_order": "none"}, "notes_on_the_results": {"notes": ["Charges from +1 to −1 were calculated, in a supercell of 48 atoms whose images lie 11.6 Å apart. There, at one mean-value k-point, away from Γ, VASP relaxed twelve defect structures with PBEsol, and then, with r²SCAN+rVV10, the best at each charge that the defect held. A relaxation stops, often at its first step in the second functional, once it is predicted to gain under 4 meV more in the first or 8 meV in the second, and that gain is counted. One that runs out of steps may have up to 50 meV left. The size correction (after Kumagai and Oba) uses a static permittivity of 10.4 to 10.5 by axis. Of three sites it is on the one that is lowest at a charge of −1, by 0.00 and 0.01 eV in PBEsol. Its other charges were started only there, and on another site its levels may differ.", "Aligned by the mean electrostatic potential, HSE06's valence-band top lies 0.25 eV below r²SCAN+rVV10's, and its conduction-band bottom 0.20 eV above r²SCAN+rVV10's, whose gap is 1.56 eV with the supercell's settings. These values leave out spin–orbit coupling, which narrows the ground state's gap by 0.27 eV. Unless it is said below, a deep level stays put while those edges move, so its depth changes by that edge's shift.", "The level (0/−1) is shallow: no deeper state of its hole was found by a search that began in PBEsol, and a hydrogen-like model with a calculated band mass of 0.45 free-electron masses binds it by roughly 0.056 eV.", "At a charge of −1, it has 3 Zn at 1.98 Å and 1 Cd at 2.24 Å, where Te had 3 Zn at 2.64 Å and 1 Cd at 2.81 Å.", "These energies put the crystal 5 meV per atom above its competing phases of other formulas, which is within the functional's error, so it is taken as level with them, which narrows the chemical potentials' range or fixes them.", "With the Fermi level at the valence-band top, the formation energy is 3.82 eV at a charge of +1. By these runs that charge is never stable, and in a larger cell the defect may not keep it."]}, "run_times": {"this_property": ["Our DFT code, r²SCAN single point, 2 runs (12 atoms): 14 s (3×3×3 k-mesh) and 1.9 min (5×5×5 k-mesh) on 4 vCPUs.", "Our DFT code, r²SCAN single point with band energies (12 atoms, 3×3×3 k-mesh, bands at 72 k-points): 14 s on 16 vCPUs (AMD EPYC).", "Our DFT code, r²SCAN single point with band energies (12 atoms, 3×3×3 k-mesh, bands at 5 k-points): 17 s on 4 vCPUs (Intel Xeon Platinum 8488C).", "Our DFT code, HSE06 single point (12 atoms, 3×3×3 k-mesh): 80 s on 16 vCPUs (Intel Xeon).", "Our DFT code, r²SCAN single point with band energies (12 atoms, 4×4×4 k-mesh, bands at 4 k-points): 27 s on 4 vCPUs (Intel Xeon Platinum 8488C).", "Our DFT code, r²SCAN DFPT Γ-point phonons, permittivity and Born charges with their ground state (12 atoms, 36 k-points, 135-point k-mesh for the density and further k-points of its own for the field's response): 2.5 min on 16 vCPUs (AMD EPYC).", "pydefect, finite-size charge corrections, 11 runs: 2 to 3 s each on 4 vCPUs (AMD EPYC), summing to 23 s.", "Its runs, timed or not, include those on the perfect crystal, and any on an element, but not those behind its hull of competing phases."]}}